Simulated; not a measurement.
{"formula": "La2ScCrSe6", "space_group": "P2_1/c", "property": "magnetic ground state among collinear orders", "method": {"name": "r²SCAN", "program": "dft", "known_error": "On insulators without a U in our tests, it told rightly whether a magnet has a net moment or is an antiferromagnet in 124 of 135, missed measured ordered moments by 0.4 μB on average, and gave an order to 9 of 22 that really have none. Its competing phases and elements may have used any of our builds. Put on one zero, their energies agreed within 0.13 meV per atom in nine of ten, but about one magnetic run in fifty ended in another state."}, "notes": ["The moments are spins alone, and a site's is that within a sphere whose radius is about 0.4 of its atom's shortest bond.", "A label such as Se2 counts that element's sites, in the structure's order."], "caution": "Some of these results are doubtful; see the notes after them.", "structure": {"cell": {"a": 6.739, "b": 7.424, "c": 11.892, "beta": 123.77}, "sites": [["La", "4e", 0.2909, 0.101, 0.752], ["Sc", "2a", 0, 0, 0], ["Cr", "2d", 0.5, 0, 0.5], ["Se", "4e", 0.1439, 0.0222, 0.2574], ["Se", "4e", 0.2372, 0.6822, 0.0527], ["Se", "4e", 0.3813, 0.1946, 0.0535]], "relaxed_in": "r²SCAN", "starting_structure": "a calculated one from the Alexandria database"}, "values": {"magnetic_order": "ferromagnetic", "kind_of_order_is_decided_in_this_method": true, "net_moment_μB_per_formula_unit": 3.0, "magnetisation_T": 0.14, "site_moments_μB": {"Cr": 2.88, "Se2": -0.03}, "list_of_orders": [{"order": "parallel spins", "energy_meV_per_magnetic_atom": 0}, {"order": "spins opposed in all of the Cr–Cr pairs at 6.74 Å, half at 7.01 Å and none at 7.42 Å", "energy_meV_per_magnetic_atom": 1.1}, {"order": "spins opposed in none of the Cr–Cr pairs at 6.74 Å, half at 7.01 Å and none at 7.42 Å", "energy_meV_per_magnetic_atom": 1.3}, {"order": "spins opposed in all of the Cr–Cr pairs at 6.74 Å, none at 7.01 Å and none at 7.42 Å", "energy_meV_per_magnetic_atom": 1.3}]}, "ground_state": {"method": "r²SCAN", "program": "dft", "energy_above_hull_meV_per_atom": 21}, "notes_on_the_results": {"notes": ["By their coarse meshes of k-points, the list's energies can be several meV off.", "This is the lowest state found from ten collinear starts. The list's distances and energies, per Cr, are from rougher runs with fewer k-points, on the structure relaxed from parallel spins. With the full k-points, and relaxed only where that promised a gain, the best other state of short period (spins opposed in all of the pairs at 6.74 Å, none at 7.01 Å and none at 7.42 Å) lies 1.4 meV per Cr higher. An order that turns over less often, as with two layers up and two down, or unevenly, as with one spin in four, lies closer to parallel spins, at +1.2 meV per Cr with the full k-points, but isn't counted as the best other state. The list leaves out further states, from +1.7 up.", "Without a U, the gap in r²SCAN of a compound with moments on an open d shell can be several times too narrow."]}}